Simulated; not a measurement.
{"formula": "Fe3Pa(BO3)4", "space_group": "P1", "property": "band gap", "method": {"name": "HSE06, without phonons or spin–orbit coupling, but for the values that name the coupling", "program": "dft", "known_error": "In our tests on 44 magnetic insulators of 3d metals, HSE06 missed the measured gap, mostly an edge of absorption, by 0.7 eV on average, and was usually too wide."}, "notes": ["The least direct gap is taken within one spin.", "HSE06's band edges were sought on its k-mesh, at points where the ground state's bands lie at or near their edges, and where its own levels pointed to a narrower gap. So a place that symmetry doesn't fix is usually taken from those bands, and is only rough.", "That is with the moments along c, and is only an estimate, since a magnet's band edges may be other states in the two methods.", "Coordinates of k are in the reciprocal axes of the conventional cell.", "The remaining notes are on the crystal's structure and ground state.", "Few compounds of Pa have been made, so a missing competing phase is likelier than usual.", "r²SCAN+U can choose the wrong magnetic order, or give one to a crystal that really has none.", "With a U, an order of the d orbitals can distort a crystal far more than it really does."], "caution": "The crystal's structure or ground state is in some doubt; see the notes after the results.", "values": {"band_gap_eV": 1.38, "gap_type": "between opposite spins", "valence_top_at": "zone-boundary point k = (0.5, −0.5, 0)", "conduction_bottom_at": "zone-boundary point k = (0, 0, 0.5)", "least_direct_gap_eV": 1.47, "least_direct_gap_at": "near k = (−0.57, 0.35, 0.07)", "band_gap_with_spin_orbit_eV": 1.2, "sizes_of_the_largest_moments_within_atomic_spheres_μB": {"Fe": 4.08}}, "structure": {"cell": {"a": 6.081, "b": 6.104, "c": 6.12, "alpha": 98.18, "beta": 104.5, "gamma": 105.97}, "sites": [["Fe", "1a", 0, 0, 0], ["Fe", "1a", 0.0644, 0.4427, 0.4222], ["Fe", "1a", 0.5306, 0.5488, 0.8726], ["Pa", "1a", 0.5621, 0.9636, 0.4623], ["B", "1a", 0.0266, 0.9437, 0.4724], ["B", "1a", 0.0338, 0.4997, 0.9305], ["B", "1a", 0.4818, 0.0428, 0.9265], ["B", "1a", 0.5784, 0.4932, 0.3838], ["O", "1a", 0.0479, 0.3568, 0.083], ["O", "1a", 0.1714, 0.507, 0.7804], ["O", "1a", 0.1867, 0.8297, 0.4437], ["O", "1a", 0.3757, 0.0059, 0.0975], ["O", "1a", 0.4547, 0.5541, 0.5269], ["O", "1a", 0.4771, 0.2077, 0.7945], ["O", "1a", 0.5821, 0.6251, 0.2184], ["O", "1a", 0.6012, 0.8976, 0.8581], ["O", "1a", 0.7003, 0.3399, 0.429], ["O", "1a", 0.8833, 0.633, 0.9301], ["O", "1a", 0.9203, 0.9329, 0.6445], ["O", "1a", 0.9393, 0.0601, 0.3191]], "relaxed_in": "r²SCAN+U (U = 2.5 eV on Fe)", "starting_structure": "a calculated one from the Alexandria database"}, "ground_state": {"method": "r²SCAN+U", "program": "dft", "energy_above_hull_meV_per_atom": 73, "band_gap_eV": 0.71, "band_gap_with_spin_orbit_eV": 0.53, "magnetic_order": "ferrimagnetic", "kind_of_order_is_decided_in_this_method": false}, "notes_on_the_results": {"notes": ["The valence top is in the minority spin, and the conduction bottom in the other.", "The gap with spin–orbit coupling is HSE06's, less the 0.18 eV that the coupling takes from the gap in r²SCAN+U on this structure.", "The coupling changes the ground state's gap by at most a third, and on average narrows its direct gaps by under a third of the least one, so the bands are taken not to be inverted by it.", "The remaining notes are on the crystal's structure and ground state.", "The crystal's relaxation moved far from the starting structure.", "The crystal's relaxation began in space group R32 with 20 atoms in the primitive cell, and didn't keep that symmetry.", "The magnetic order is undecided, since the order that was lowest in rougher runs has no final run on this structure.", "The pattern of the opposed spins is in doubt, since the order that was lowest in rougher runs seems to lack a change of structure by which the ground state gained.", "Against the structure on which the magnetic orders were first compared, the lowest one's relaxation strains the crystal by up to 3.7% and shifts atoms by up to 0.42 Å."]}, "run_times": {"this_property": ["HSE06 single point with band energies (20 atoms, 36 k-points, bands at 7 k-points, spin-polarised): 12 min on 16 vCPUs (Intel Xeon)."]}}